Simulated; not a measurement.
{"material": "amorphous As₃₇Se₃₄Te₂₉", "nominal_atomic_percent": {"As": 37.0, "Se": 34.0, "Te": 29.0}, "how_its_cells_were_made": "A learned potential (a NEP) cooled 6 melts of about 100 atoms (starting temperature 1200 K) at 0.7 K/ps, under 0.3 GPa, and another, PET-MAD, annealed them. VASP, in r²SCAN+rVV10 without spin, then relaxed each glass's atoms and volume at 0 K. The melts were cooled under a load, which was chosen to bring six trial glasses near their measured densities. So fast a quench leaves more disorder than a real glass has, and the composition may really crystallise or unmix.", "cells": 6, "density": {"method": "The volume that VASP's r²SCAN+rVV10 gave after the learned potential's quench.", "known_error": "It was about 4% under the measured density in 32 chalcogenide glasses and films.", "g_per_cm3": 4.9}, "thermal_conductivity": {"method": "Calculated by the harmonic theory of Allen and Feldman, in r²SCAN+rVV10 without spin, by our plane-wave PAW DFT code. That relaxed each cell's atoms again at its volume, to 0.003 eV/Å, and found its force constants by perturbation theory, at 300 eV and Γ. They were interpolated to 4×4×4 wavevectors, with the long-ranged forces of the Born charges. Those forces are left out in cell 6, where the filled and empty levels at that k-point, which may be a defect's, lie within 0.5 eV, and the levels there are smeared by 0.05 eV. A mode's diffusivity sums its couplings to the others by the heat flux, and we gave that sum's delta function a Gaussian's standard deviation of 0.32 to 0.35 meV, which is four spacings of the lower half of the modes. The modes have Bose–Einstein statistics, and the structure is frozen at every temperature. Anharmonicity, the long free paths of sound waves, any electrons' heat and a film's interfaces are left out.", "known_error": "It usually reads low, and it failed its check on changes. For about 35 chalcogenide glasses and films at room temperature, it gave a median of about 0.75 of the measured value, and 0.6 to 1.15 for eight in ten. Most bulk selenides read about 0.7, as did Ge₂Sb₂Te₅, the best-measured film, while one laboratory's films and two Te-rich glasses mostly read high. It followed the changes among bulk Ge–Ga–Se glasses, but among like tellurides it did worse than assuming none. Other temperatures are unchecked, and many such glasses soften or crystallise below 600 K.", "numerical_tests": "In tests on about ten chalcogenide cells, another k-point moved the value at 300 K by up to 4%, and the recommended 500 eV by about 1% at most. Leaving out the Born charges' forces lowered it by 2 to 6%. VASP's force constants, with our own sum, gave 7% more in one cell. Twice the atoms moved GeSe₂'s by −1 ± 3%.", "at_300_k_w_per_m_k": 0.135, "its_standard_error_over_the_cells": 0.005, "by_cell_at_300_k_w_per_m_k": {"1": 0.126, "2": 0.159, "3": 0.129, "4": 0.139, "5": 0.126, "6": 0.131}, "thermal_diffusivity_at_300_k_mm2_per_s": 0.105, "by_temperature_w_per_m_k": {"100 K": 0.125, "150 K": 0.131, "200 K": 0.133, "250 K": 0.134, "300 K": 0.135, "400 K": 0.136, "500 K": 0.136, "600 K": 0.136}}, "minimum_thermal_conductivity": {"method": "Cahill and Pohl's formula, for comparison, with the speeds of sound from Voigt's averages of VASP's r²SCAN+rVV10 elastic constants. For those a learned potential proposed how the ions follow a strain.", "known_error": "It reads high. For about 35 chalcogenides, the value at 300 K was a median 1.3 times the measured one, and 1.1 to 2.1 for eight in ten. Such cells' Young's moduli average about 14% under the measured ones, so the speeds are probably a little low.", "longitudinal_and_transverse_speeds_km_per_s": [2.18, 1.15], "at_300_k_w_per_m_k": 0.25, "at_high_temperature_w_per_m_k": 0.25}, "thermodynamics": {"method": "Our harmonic sums over the same r²SCAN+rVV10 modes of our DFT code, at constant volume.", "known_error": "They weren't checked against measurements. They leave out anharmonicity, expansion, the glass transition and the configurational entropy.", "heat_capacity_j_per_g_k": {"100 K": 0.203, "150 K": 0.235, "200 K": 0.249, "250 K": 0.257, "300 K": 0.262, "400 K": 0.266, "500 K": 0.268, "600 K": 0.27}, "vibrational_entropy_at_300_k_j_per_k_and_mole_of_atoms": 44.6, "zero_point_energy_mev_per_atom": 23.3}, "vibrations": {"method": "Our sums over the same harmonic r²SCAN+rVV10 modes and Allen–Feldman diffusivities of our DFT code, with the cells pooled. A participation ratio is 1 where all atoms share a mode's energy equally.", "known_error": "They weren't checked against measurements. In four cells of various glasses, VASP's wavenumbers agreed within about 5 cm⁻¹ (root mean square). So small a cell describes the lowest band poorly, and overstates a localised mode's participation ratio.", "columns": ["per cent of the modes", "their mean diffusivity in mm²/s", "per cent of the conductivity at 300 K", "their mean participation ratio at Γ", "per cent of the infrared intensity at Γ, by the Born charges of cells 1, 2, 3, 4 and 5"], "by_wavenumber_per_cm": {"0 to 20": [3.4, 0.4, 13.4, 0.37, 0.4], "20 to 40": [10.9, 0.257, 27.6, 0.46, 2.4], "40 to 60": [12.5, 0.182, 22.3, 0.45, 4.1], "60 to 80": [12.3, 0.131, 15.8, 0.42, 5.4], "80 to 100": [10.1, 0.09, 8.8, 0.36, 5.3], "100 to 120": [7.5, 0.054, 3.9, 0.28, 5.7], "120 to 140": [4.3, 0.025, 1.0, 0.14, 5.4], "140 to 160": [2.2, 0.01, 0.2, 0.06, 4.7], "160 to 180": [4.2, 0.014, 0.6, 0.07, 7.7], "180 to 200": [6.2, 0.022, 1.2, 0.1, 15.4], "200 to 220": [8.4, 0.029, 2.2, 0.15, 19.1], "220 to 240": [7.6, 0.021, 1.4, 0.14, 12.5], "240 to 260": [7.1, 0.018, 1.1, 0.12, 7.5], "260 to 280": [3.0, 0.008, 0.2, 0.08, 4.0], "280 to 300": [0.2, 0.002, 0.0, 0.05, 0.4]}}, "dielectric_response": {"method": "Perturbation theory in r²SCAN+rVV10 by our DFT code, on one shifted k-point, with the ions' part from the harmonic modes at Γ. One soft mode can dominate that part in a cell, so these are medians over cells 1, 2, 3, 4 and 5.", "known_error": "These weren't checked against measurements, and defect levels in a quenched cell's gap can inflate them. In 99 chalcogenide cells the electronic constant was a median 6% above that of a method in VASP, and the static one 9%. In cells 1, 2, 3, 4 and 5, the program warned that the k-points may be too few for this response.", "electronic_dielectric_constant": 11.5, "static_dielectric_constant": 18.0, "mean_born_charges_e": {"As": 1.48, "Se": -1.28, "Te": -0.4}}, "run_times": ["r²SCAN+rVV10 relaxation, perturbation theory with a field and Allen–Feldman sums in our DFT code, 5 runs (97 to 103 atoms): 1,014 to 3,330 s each on 16 vCPUs (AMD EPYC).", "r²SCAN+rVV10 relaxation, perturbation theory and Allen–Feldman sums in our DFT code (103 atoms): 2,649 s on 16 vCPUs (AMD EPYC)."]}